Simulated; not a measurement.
{"formula": "BaPdSeO6", "space_group": "P312", "property": "electric field gradients and quadrupole couplings", "method": {"name": "r²SCAN", "program": "dft", "known_error": "In our tests on 74 crystals, 83 quadrupole couplings of various elements lay typically 10% from the measured ones, and within 25% four times in five, though small ones can be far off."}, "notes": ["The gradients are for atoms at rest. Vzz is the tensor's principal value of largest size. A coupling is the size of eQVzz/h, for the isotope's tabulated quadrupole moment Q (Stone, IAEA, INDC(NDS)-0833, 2021).", "The remaining notes are on the crystal's structure and ground state.", "In our tests on compounds of Rh, Ir, Pd, Pt or Au with oxygen or a halogen, the gap in r²SCAN was typically 30 to 50% narrower than HSE06's, which may itself be too wide."], "structure": {"cell": {"a": 5.055, "c": 5.807}, "sites": [["Ba", "1a", 0, 0, 0], ["Pd", "1d", "1/3", "2/3", 0.5], ["Se", "1f", "2/3", "1/3", 0.5], ["O", "6l", 0.3886, 0.0277, 0.6796]], "relaxed_in": "r²SCAN", "starting_structure": "a calculated one from the Alexandria database"}, "values": {"sites": {"Ba": {"Vzz_1e21_V_per_m2": -20.3, "asymmetry": 0.0, "isotope": "137Ba", "quadrupole_coupling_size_MHz": 116, "highest_NQR_line_MHz": 57.8}, "Pd": {"Vzz_1e21_V_per_m2": null}, "Se": {"Vzz_1e21_V_per_m2": 2.62, "asymmetry": 0.0}, "O": {"Vzz_1e21_V_per_m2": -14.8, "asymmetry": 0.71, "Vzz_axis": "at 90° to its shortest bond (to Se)", "isotope": "17O", "quadrupole_coupling_size_MHz": 9.15, "highest_NQR_line_MHz": 2.54}}}, "ground_state": {"method": "r²SCAN", "program": "dft", "energy_above_hull_meV_per_atom": 113, "magnetic_order": "none"}, "notes_on_the_results": {"notes": ["In 10²¹ V/m², Vzz comes out as +2.03 (asymmetry 0.00) at Pd. That isn't given as a value, since it's what is left of large parts that cancel, on which our codes have disagreed.", "By Löwdin's projections, O's p orbital along the axis of Vzz holds 1.88 electrons, and the two across it 1.51 each on average. These counts move charge from anions to cations, so they compare only between sites with like neighbours, and to about 0.03 electron. In our tests such counts followed large changes of a gradient, but not always those of about 10%."]}, "run_times": {"this_property": ["r²SCAN single point with electric field gradients (9 atoms, 448 k-points): 11 s on 4 vCPUs (AMD EPYC).", "r²SCAN single point (9 atoms, 448 k-points): 17 s on 4 vCPUs (AMD EPYC).", "Together these used 1.9 vCPU-minutes."]}}